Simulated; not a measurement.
{"formula": "La3Ti2O4N3", "space_group": "Immm", "property": "relaxed structure and formation energy", "method": {"name": "r²SCAN", "program": "dft", "known_error": "On oxides and halides in our tests, it missed measured formation enthalpies by 0.07 eV per atom and volumes by 1% on average. Its competing phases and elements may have used any of our builds. Put on one zero, their energies agreed within 0.13 meV per atom in nine of ten, but about one magnetic run in fifty ended in another state."}, "notes": ["A learned potential took the relaxation's first steps, and DFT finished it. No distortion of lower symmetry was looked for, except any that an order of spins or orbitals brings, so the crystal may be unstable against one.", "The hull is built from a list of measured and predicted phases of these elements, in the same method. Most of those were relaxed by a learned potential and then loosely by DFT, which in a few left the potential's cell as it was.", "In our tests the cohesive energies of 22 transition metals missed by 0.4 eV per atom on average, and a compound carries its elements' errors in proportion.", "A label such as La1 counts that element's sites, in the structure's order.", "The relaxed crystal is itself among the listed phases, one from the Materials Project.", "The gap in r²SCAN is typically 20 to 30% too narrow, by our tests."], "caution": "Some of these results are doubtful; see the notes after them.", "values": {"formation_energy_eV_per_atom": -2.769, "energy_above_hull_meV_per_atom": 33, "cohesive_energy_eV_per_atom": 6.68, "band_gap_eV": 1.29, "gap_is_direct": false, "least_direct_gap_eV": 1.37, "density_g_per_cm3": 6.43, "volume_Å3_per_atom": 13.31, "magnetic_order": "none", "dimensions_of_bonding": 3, "is_polar": false, "nearest_neighbours_Å": {"Ti–N": 1.93, "Ti–O": 1.95, "La–O": 2.36, "La–N": 2.57}, "neighbours": {"La1": "8 N (4 at 2.78 and 4 at 2.84 Å) and 4 O at 2.92 Å [LaN₈O₄ cuboctahedron]", "La2": "7 O (1 at 2.36, 2 at 2.58 and 4 at 2.81 Å) and 2 N at 2.57 Å", "Ti": "3 N (1 at 1.93 and 2 at 2.00 Å) and 3 O (2 at 1.95 and 1 at 2.30 Å) [TiN₃O₃ octahedron, uneven bonds, angles 84 to 96°]", "O1": "1 Ti at 2.30 Å and 5 La (1 at 2.36 and 4 at 2.81 Å)", "O2": "2 Ti at 1.95 Å (168° apart) and 4 La (2 at 2.58 and 2 at 2.92 Å)", "N1 and N2": "2 Ti at 1.93 to 2.00 Å (171 to 180° apart) and 4 La at 2.57 to 2.84 Å"}, "shortest_distances_of_other_pairs_Å": {"La–Ti": 3.33, "La–La": 3.77, "Ti–Ti": 3.85}, "lowest_mixture_of_other_formulas": [{"formula": "La2O3", "space_group": "P-3m1", "share_of_atoms": 0.556, "formation_energy_eV_per_atom": -3.683, "structure_is_from": "the Materials Project"}, {"formula": "Ti8N9", "space_group": "P-1", "share_of_atoms": 0.315, "formation_energy_eV_per_atom": -1.872, "structure_is_from": "our own calculations"}, {"formula": "La3Ti2N6", "space_group": "I4/mmm", "share_of_atoms": 0.102, "formation_energy_eV_per_atom": -1.632, "structure_is_from": "Alexandria"}, {"formula": "N2", "space_group": "Pa-3", "share_of_atoms": 0.028, "formation_energy_eV_per_atom": -0.016, "structure_is_from": "the Materials Project"}], "energy_above_that_mixture_meV_per_atom": 33}, "structure": {"cell": {"a": 3.871, "b": 3.985, "c": 20.709}, "sites": [["La", "2a", 0, 0, 0], ["La", "4i", 0, 0, 0.182], ["Ti", "4i", 0, 0, 0.407], ["O", "4i", 0, 0, 0.2961], ["O", "4j", 0.5, 0, 0.397], ["N", "2c", 0.5, 0.5, 0], ["N", "4j", 0.5, 0, 0.1006]], "relaxed_in": "r²SCAN", "before_relaxation": {"source": "a calculated one from the Materials Project", "space_group": "Immm", "cell": {"a": 3.877, "b": 3.987, "c": 20.692}, "sites": [["La", "2a", 0, 0, 0], ["La", "4i", 0, 0, 0.1821], ["Ti", "4i", 0, 0, 0.4067], ["O", "4i", 0, 0, 0.296], ["O", "4j", 0.5, 0, 0.3968], ["N", "2c", 0.5, 0.5, 0], ["N", "4j", 0.5, 0, 0.1009]]}}, "notes_on_the_results": {"notes": ["Through its 4 O and 8 N, La1 shares faces with 6 La and 8 Ti, and corners with 12 La. Through its 7 O and 2 N, La2 shares faces with 5 La and 4 Ti, edges with 4 La, and corners with 8 La and 1 Ti. Through its 3 O and 3 N, Ti shares faces with 8 La, and corners with 1 La and 5 Ti (Ti–N/O–Ti 168 to 180°).", "The formation energy is relative to double hcp La, ω-Ti (lower in r²SCAN than its usual form), O₂ molecules and N₂ molecules.", "Another structure of this formula, one from the Materials Project in space group I-4m2, lies 3 meV per atom below the crystal, which counts as a tie, and has nearly the same volume.", "No moments survive from a start with parallel spins.", "The band gap is indirect, from the zone-boundary point k = (0.5, 0.5, 0) to Γ. The least direct gap lies at Γ. Here k is in the reciprocal axes of the conventional cell."]}, "run_times": {"relaxation_and_ground_state": ["The learned potential PET-MAD, first guess at the structure, which DFT may not use (12 atoms): 10 s on 4 vCPUs (AMD EPYC).", "r²SCAN single point, 2 runs (12 atoms): 12 s (64 k-points, spin-polarised) and 21 s (240 k-points) on 4 vCPUs (AMD EPYC).", "r²SCAN relaxation (12 atoms, 64 k-points, 7 steps): 17 s on 4 vCPUs (AMD EPYC).", "r²SCAN single point with band energies, 2 runs (12 atoms, 64 k-points): 9 s (bands at 19 k-points) and 16 s (bands at 93 k-points) on 4 vCPUs (AMD EPYC).", "Together these used 5.7 vCPU-minutes."]}}